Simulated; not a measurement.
{"material": "amorphous SiO₂/largely crystalline HfO₂ with an oxide layer of 50% Al and 50% Ra", "family": "dipole layers between amorphous silica and largely crystalline hafnia", "design": {"dopant": "Ra", "codopant": "Al", "share": 50}, "added_cations_1e14_per_cm2": {"Al": 3.63, "Ra": 3.63}, "method": "Learned potentials made this structure. NEP89 quenched the two films, and PET-MAD relaxed them, and then, with every mass set to 25 u, melted the middle of the stack at 5000 K, held it at 3200 K for 4.5 ps, cooled it to 1400 K in 9 ps and then to 100 K, and relaxed it. r²SCAN at 500 eV (PAW, Γ point, dipole correction) then relaxed it for up to 12 steps, towards 0.12 eV/Å. Atoms tagged 0 stayed where the potentials put them, and those tagged 2 moved as one body. The undoped stacks' and crystalline oxides' values were calculated beforehand in the DFT code, with the same PAW files. A threshold shift is the vacuum step of a blank, which is the same stack with a layer of HfO₂, less this stack's.", "check_against_measurements": "This method missed its check: for six elements, differences between mean shifts were 0.32 V off, where 0.25 was allowed and predicting no change gives 0.44. That supports a large change's direction, and not its size. The other quantities are unchecked. Measured with Al alone, in other stacks: +40 mV for each 10¹⁴/cm² (Suarez-Segovia et al., IEEE Electron Device Letters), and +0.12 V for 0.56 nm of its oxide (Zheng et al., IEEE Transactions on Electron Devices, 2022). No measured shift was compared for Ra.", "limits": "There is no silicon channel, gate metal or fixed charge, and the layer was put at the interface by hand. The potentials have no explicit long-range electrostatics. PET-MAD's energies favour large dipoles more than r²SCAN's do, so it probably exaggerates differences between layers. The slab's free faces can set its gap. The melt's height is fixed by an assumed volume for each oxide, which the added thickness mostly repeats.", "note": "This is one small glass. Its step scatters from glass to glass by 0.6 to 1.2 V, depending on the layer, so only the mean of many is a prediction. A state's shares are as the DFT code divides it among the atoms, and another division would give other shares.", "zero_of_the_shifts": "The blank only adds HfO₂ to HfO₂, which should shift nothing, yet its vacuum step lies 0.26 ± 0.05 V from that of the stack with no layer, for an unknown cause. So the zero of these shifts is unsure by about that much, and those from the blank were mostly more negative than the measured ones.", "threshold_shift_of_all_cells_V": {"mean": -0.494, "standard_error": 0.077, "cells": 127, "mean_from_the_stack_with_no_layer": -0.227}, "r2SCAN": {"vacuum_step_hafnia_less_silica_eV": -1.582, "slab_gap_eV": 3.731, "highest_filled_state_shares": {"O": 0.93, "Si": 0.0, "Hf": 0.01, "Ra": 0.03, "Al": 0.03}, "lowest_empty_state_shares": {"O": 0.41, "Si": 0.0, "Hf": 0.58, "Ra": 0.0, "Al": 0.0}, "threshold_shift_V": -0.12, "largest_force_left_eV_per_angstrom": 0.087, "dopants": {"Al": {"effective_coordination_number": 4.01, "oxygen_bond_angstrom": 1.783, "share_of_its_oxygens_on_Si": 0.38, "share_of_its_oxygens_on_Hf": 0.56}, "Ra": {"effective_coordination_number": 5.45, "oxygen_bond_angstrom": 2.788, "share_of_its_oxygens_on_Si": 0.5, "share_of_its_oxygens_on_Hf": 0.5}}, "Si_O_Si_bridges": 44, "oxygens_on_one_Si": 8, "O_O_bonds": 0}, "structure_from_the_learned_potentials": {"cell_angstrom": [10.5, 10.5, 29.0], "elements": "O O O O O Si Si Si Si O Si Si O O O O O O O O Si Si O O Si Si O O O O Si O O Si Si O O Si O O Si Si Si Si O Si O O O O O O Si Si O O O Si O O O O O Si O O O O O Si O O Hf O Hf Hf Hf Hf O O O O O O O O O O O Hf O O O O O O O O O O O O O O Hf Hf Hf O O O O O Hf Hf Hf O O O O O Hf Hf Hf Hf Hf Hf O Hf O Hf Hf O O O O O Hf Hf O O Hf O O O O Ra Ra Al O O O Al Al Al Ra O O Ra O O O O", "tags": "011010011110010011100101011000111100001111111011100001110000000000111001221111211121211221222121121212211212212121211212122122221122111121222112111111111111111111", "positions_angstrom": [[1.5, 6.109, 8.478], [10.273, 1.567, 11.489], [1.683, 10.056, 11.758], [9.453, 1.032, 5.151], [10.266, 7.154, 12.782], [4.208, 8.184, 6.156], [9.647, 2.476, 5.946], [9.361, 7.671, 11.594], [2.243, 8.863, 10.807], [3.654, 9.353, 10.23], [7.526, 3.991, 9.43], [3.072, 6.487, 8.345], [7.533, 4.379, 7.848], [8.997, 3.616, 12.689], [8.498, 3.562, 5.533], [2.8, 2.696, 7.47], [2.137, 1.467, 9.69], [0.725, 3.993, 11.211], [5.182, 6.647, 11.893], [9.347, 2.106, 7.509], [7.524, 4.675, 6.261], [9.77, 3.301, 11.382], [7.769, 8.031, 7.59], [4.444, 4.293, 14.018], [6.704, 9.218, 7.62], [0.354, 7.252, 8.845], [9.318, 9.362, 11.688], [3.265, 4.152, 5.386], [8.193, 6.123, 5.877], [9.105, 8.671, 5.35], [1.975, 3.98, 12.241], [6.662, 2.63, 9.769], [9.169, 0.369, 9.607], [6.433, 1.819, 11.153], [9.963, 10.041, 5.663], [0.976, 9.902, 5.143], [5.645, 8.907, 6.435], [2.952, 1.328, 8.335], [5.396, 0.583, 10.996], [5.792, 2.812, 12.266], [6.689, 6.045, 11.728], [3.68, 6.428, 11.33], [9.101, 0.365, 11.189], [5.918, 3.826, 13.556], [9.752, 7.108, 10.058], [2.338, 2.895, 5.914], [7.772, 1.094, 11.724], [3.794, 6.617, 9.759], [6.878, 5.161, 10.378], [3.351, 7.867, 7.51], [0.69, 3.065, 5.782], [9.98, 10.101, 7.285], [4.397, 5.188, 6.024], [4.892, 10.2, 9.714], [5.983, 9.197, 9.092], [6.789, 5.144, 13.122], [5.934, 4.643, 5.821], [2.359, 10.478, 5.758], [3.961, 5.355, 7.593], [3.424, 9.337, 5.336], [2.252, 0.192, 7.391], [2.692, 1.472, 5.164], [4.458, 0.77, 8.599], [8.807, 7.499, 6.483], [10.143, 7.243, 7.346], [4.354, 6.725, 5.41], [1.283, 8.454, 9.552], [9.014, 3.602, 9.978], [2.391, 2.39, 12.31], [9.003, 0.622, 8.066], [7.481, 0.161, 7.637], [2.636, 7.602, 11.824], [4.066, 4.982, 23.428], [5.216, 3.231, 23.853], [9.183, 8.324, 19.964], [7.579, 4.937, 19.746], [5.912, 8.516, 19.414], [7.041, 1.878, 16.482], [10.466, 3.24, 23.857], [6.737, 3.257, 20.331], [7.867, 8.466, 18.474], [2.392, 9.022, 17.747], [2.774, 3.238, 23.803], [5.564, 8.72, 17.426], [5.536, 4.982, 22.039], [0.311, 1.827, 17.761], [9.338, 6.314, 19.769], [5.535, 8.484, 22.036], [10.462, 10.24, 23.852], [4.08, 10.075, 17.148], [8.02, 10.238, 23.802], [8.062, 8.488, 21.845], [5.537, 1.485, 22.034], [3.576, 9.727, 15.31], [2.771, 10.235, 23.799], [1.806, 10.313, 20.197], [5.836, 5.092, 18.576], [2.815, 1.49, 21.844], [3.013, 6.312, 15.377], [2.813, 8.489, 21.84], [2.667, 5.051, 18.465], [5.213, 10.234, 23.849], [5.21, 6.732, 23.851], [9.204, 3.821, 19.383], [8.278, 9.044, 16.555], [1.401, 10.24, 22.326], [3.46, 1.142, 19.938], [8.064, 4.986, 21.847], [10.462, 6.737, 23.853], [4.224, 7.191, 19.564], [8.019, 6.741, 23.802], [6.835, 10.238, 20.235], [6.654, 3.234, 22.327], [0.656, 10.384, 18.282], [1.404, 3.241, 22.328], [4.312, 9.885, 19.485], [0.389, 4.32, 17.609], [8.066, 1.49, 21.846], [0.421, 8.434, 19.088], [8.023, 3.238, 23.804], [4.169, 5.02, 19.68], [4.063, 8.483, 23.425], [9.314, 8.487, 23.43], [0.476, 5.03, 19.508], [6.65, 6.734, 22.328], [9.317, 4.987, 23.431], [2.769, 6.739, 23.795], [4.069, 1.484, 23.428], [1.581, 6.617, 20.298], [2.104, 3.117, 17.839], [6.652, 10.236, 22.327], [0.285, 8.489, 22.04], [5.158, 1.262, 16.839], [8.011, 1.674, 18.297], [2.795, 3.323, 16.023], [8.427, 3.427, 16.499], [9.317, 1.489, 23.431], [2.486, 8.315, 19.652], [0.287, 1.493, 22.04], [2.814, 4.984, 21.842], [1.399, 6.738, 22.324], [9.53, 10.454, 19.718], [6.796, 6.863, 20.286], [0.285, 4.988, 22.038], [2.643, 1.046, 18.067], [1.513, 8.228, 14.706], [9.423, 5.142, 14.653], [1.573, 1.236, 11.264], [7.555, 0.174, 15.712], [3.901, 2.979, 19.353], [7.791, 7.204, 11.793], [2.909, 4.676, 14.897], [8.091, 1.016, 19.937], [9.467, 2.98, 17.841], [4.062, 1.37, 14.156], [1.588, 4.45, 13.73], [10.184, 9.568, 16.688], [5.521, 6.354, 16.134], [8.039, 7.423, 15.593], [3.122, 4.954, 11.651], [6.466, 2.947, 14.776], [1.349, 3.341, 20.166]]}, "structure_after_r2SCAN": {"cell_angstrom": [10.5, 10.5, 29.0], "elements": "O O O O O Si Si Si Si O Si Si O O O O O O O O Si Si O O Si Si O O O O Si O O Si Si O O Si O O Si Si Si Si O Si O O O O O O Si Si O O O Si O O O O O Si O O O O O Si O O Hf O Hf Hf Hf Hf O O O O O O O O O O O Hf O O O O O O O O O O O O O O Hf Hf Hf O O O O O Hf Hf Hf O O O O O Hf Hf Hf Hf Hf Hf O Hf O Hf Hf O O O O O Hf Hf O O Hf O O O O Ra Ra Al O O O Al Al Al Ra O O Ra O O O O", "tags": "011010011110010011100101011000111100001111111011100001110000000000111001221111211121211221222121121212211212212121211212122122221122111121222112111111111111111111", "positions_angstrom": [[1.5, 6.109, 8.478], [10.318, 1.546, 11.473], [1.719, 10.036, 11.777], [9.453, 1.032, 5.151], [10.319, 7.108, 12.731], [4.208, 8.184, 6.156], [9.647, 2.476, 5.946], [9.392, 7.646, 11.582], [2.269, 8.838, 10.833], [3.671, 9.35, 10.245], [7.584, 3.972, 9.426], [3.072, 6.487, 8.345], [7.533, 4.379, 7.848], [8.992, 3.568, 12.63], [8.498, 3.562, 5.533], [2.8, 2.696, 7.47], [2.137, 1.453, 9.687], [0.768, 3.982, 11.23], [5.23, 6.616, 11.859], [9.347, 2.106, 7.509], [7.524, 4.675, 6.261], [9.816, 3.28, 11.355], [7.769, 8.031, 7.59], [4.562, 4.185, 13.969], [6.704, 9.218, 7.62], [0.359, 7.25, 8.85], [9.369, 9.33, 11.647], [3.265, 4.152, 5.386], [8.193, 6.123, 5.877], [9.105, 8.671, 5.35], [2.042, 3.953, 12.234], [6.748, 2.585, 9.73], [9.189, 0.371, 9.598], [6.509, 1.79, 11.121], [9.963, 10.041, 5.663], [0.976, 9.902, 5.143], [5.645, 8.907, 6.435], [2.952, 1.328, 8.335], [5.434, 0.584, 10.975], [5.904, 2.796, 12.224], [6.743, 6.024, 11.727], [3.726, 6.399, 11.309], [9.156, 0.337, 11.182], [6.054, 3.775, 13.527], [9.749, 7.09, 10.033], [2.338, 2.895, 5.914], [7.815, 1.036, 11.717], [3.816, 6.625, 9.74], [6.934, 5.124, 10.385], [3.351, 7.867, 7.51], [0.69, 3.065, 5.782], [9.98, 10.101, 7.285], [4.397, 5.188, 6.024], [4.898, 10.197, 9.713], [5.979, 9.188, 9.082], [6.865, 5.144, 13.13], [5.934, 4.643, 5.821], [2.359, 10.478, 5.758], [3.961, 5.355, 7.593], [3.424, 9.337, 5.336], [2.252, 0.192, 7.391], [2.692, 1.472, 5.164], [4.458, 0.77, 8.599], [8.807, 7.499, 6.483], [10.143, 7.243, 7.346], [4.354, 6.725, 5.41], [1.304, 8.432, 9.575], [9.088, 3.598, 9.933], [2.446, 2.366, 12.298], [9.003, 0.622, 8.066], [7.481, 0.161, 7.637], [2.693, 7.574, 11.828], [4.356, 4.791, 23.36], [5.506, 3.04, 23.785], [9.438, 8.134, 19.892], [7.843, 4.749, 19.651], [6.167, 8.344, 19.315], [7.237, 1.803, 16.408], [10.755, 3.05, 23.789], [7.025, 3.067, 20.268], [8.133, 8.313, 18.416], [2.636, 8.892, 17.697], [3.063, 3.048, 23.736], [5.842, 8.611, 17.341], [5.826, 4.792, 21.971], [0.539, 1.652, 17.674], [9.606, 6.126, 19.691], [5.825, 8.293, 21.969], [10.752, 10.049, 23.784], [4.329, 9.942, 17.05], [8.31, 10.047, 23.735], [8.352, 8.297, 21.777], [5.826, 1.295, 21.966], [3.784, 9.616, 15.254], [3.061, 10.045, 23.732], [2.068, 10.137, 20.146], [6.08, 4.917, 18.513], [3.105, 1.3, 21.777], [3.222, 6.166, 15.421], [3.103, 8.299, 21.772], [2.884, 4.852, 18.394], [5.503, 10.044, 23.782], [5.5, 6.542, 23.784], [9.48, 3.62, 19.352], [8.45, 8.996, 16.502], [1.691, 10.05, 22.259], [3.714, 0.979, 19.85], [8.354, 4.796, 21.78], [10.751, 6.546, 23.785], [4.481, 7.028, 19.457], [8.309, 6.55, 23.735], [7.115, 10.049, 20.177], [6.944, 3.044, 22.259], [0.89, 10.204, 18.209], [1.694, 3.05, 22.261], [4.594, 9.736, 19.436], [0.615, 4.132, 17.549], [8.355, 1.299, 21.778], [0.683, 8.247, 19.041], [8.313, 3.047, 23.736], [4.402, 4.849, 19.587], [4.353, 8.293, 23.358], [9.604, 8.297, 23.363], [0.745, 4.835, 19.445], [6.94, 6.544, 22.26], [9.607, 4.796, 23.364], [3.059, 6.549, 23.728], [4.359, 1.293, 23.36], [1.864, 6.427, 20.235], [2.324, 2.935, 17.73], [6.942, 10.045, 22.259], [0.575, 8.299, 21.973], [5.372, 1.147, 16.79], [8.26, 1.475, 18.215], [2.946, 3.142, 15.908], [8.598, 3.359, 16.534], [9.607, 1.299, 23.364], [2.742, 8.148, 19.57], [0.577, 1.302, 21.973], [3.104, 4.794, 21.775], [1.689, 6.548, 22.256], [9.794, 10.274, 19.66], [7.069, 6.686, 20.217], [0.575, 4.798, 21.971], [2.873, 0.888, 18.012], [1.668, 8.075, 14.704], [9.548, 5.082, 14.619], [1.615, 1.212, 11.275], [7.798, 0.141, 15.597], [4.178, 2.817, 19.313], [7.812, 7.211, 11.767], [3.064, 4.568, 14.868], [8.355, 0.832, 19.854], [9.694, 2.807, 17.783], [4.213, 1.27, 14.037], [1.708, 4.456, 13.724], [10.381, 9.43, 16.652], [5.748, 6.23, 16.018], [8.263, 7.397, 15.53], [3.18, 4.916, 11.599], [6.644, 2.919, 14.743], [1.618, 3.144, 20.113]]}, "run_times": ["melt and quench of 2 cells with the learned potential PET-MAD, 64 runs (162 atoms): 1,942 to 4,843 s each on 4 vCPUs (AMD EPYC, Intel Xeon).", "r²SCAN relaxation, 128 runs (162 atoms): 213 to 3,487 s each on 16 vCPUs (AMD EPYC, Intel Xeon).", "HSE06 single point, 4 runs (162 atoms): 489 to 642 s each on 16 vCPUs (AMD EPYC)."]}